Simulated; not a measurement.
{"title": "Electromigration barriers: the Os adatom on OsAl(100)", "crystal": {"formula": "OsAl", "structure": "CsCl type", "space group": "Pm-3m (221)", "r²SCAN conventional cell's edges in Å, and its angles": [2.998, 2.998, 2.998, 90.0, 90.0, 90.0]}, "face": "An ideal cut, bare and relaxed, with no search for a reconstruction or segregation. It has Al outermost. Of this plane's 2 ideal cuts it's the lowest in r²SCAN, at the exact composition. Those cuts are all between whole layers. A face with only part of its top layer wasn't among them, and can be lower.", "method": "Plane-wave PAW DFT, in a periodic slab of 112 atoms, 8.8 Å thick, with its lowest layers held, about 15 Å of vacuum and a dipole correction, at the perfect crystal's lattice at 0 K, with no spin–orbit coupling or zero-point energy. The learned potential PET-MAD proposed the starting structures, and gives none of the values. Structures and vibrations are r²SCAN's, without spin, with 0.25 eV of Gaussian smearing and k-points about 0.19 Å⁻¹ apart. Energies are single points on an interpolated mesh that is twice as fine, extrapolated from 0.15 eV of smearing to none, each with a search for lower electronic and magnetic states at 0.26 Å⁻¹. PBEsol and RPBE take those structures, scaled to their own volumes of the crystal. The smooth cutoff's middle is 540 eV in r²SCAN and 360 eV in the others. The vibrations of form 2 were run separately, in 11 minutes on an H100, and aren't among its listed runs.", "lab_check": "This method missed its lab check. The main method differed from 11 measured barriers of a metal's own adatom, on faces of Al, Cu, Ir, Rh and W, by 22% on average (9 too high), and gave no value for 1 more. Our limit for passing is 20%. Vacancies, formation energies and compounds' faces are unchecked.", "our_tests": "In r²SCAN, on pure metals, larger slabs moved 47 defects' easiest barriers on average by 5% of their mean size (0.29 eV at most, and 8 by over 10%), their formation energies by 10% (0.22 eV, and 22), and 39 activation energies by 4% (0.28 eV, and 7). Denser k-points moved barriers and activation energies by under 1% on average, and δD's prefactor by up to twofold. Compounds' faces weren't tested so. A search can miss a lower form or route. ", "about": "As this defect travels it carries 1 Os atom with it. A migration barrier is the highest saddle of the lowest route found on which the defect advances without end, over the lowest form that has the same atoms, which needn't lie on that route. How much it carries depends on its number too, so the activation energy adds its formation energy, with atoms taken from or given to the bulk. That is an effective energy at 300 °C, with the chemical potentials that the bulk's single defects set at the exact composition. δD is its number per area in equilibrium, with its vibrations' entropy, times its diffusion coefficient and an atom's volume, on a terrace with no steps or thermal expansion. Neither δD nor the activation energy is given where it forms for under 0.15 eV in this slab, since a face with so cheap a defect wouldn't stay as it was cut. Rates are from classical harmonic transition-state theory, with the forms in equilibrium with each other, and are poor for barriers under about 0.15 eV. All methods use r²SCAN's vibrations of all the free atoms, in which any mode under 0.8 THz counts as that, but for a saddle's unstable one. Diffusion is that of a walk on the listed hops. A hop with no prefactor of its own takes that of r²SCAN's limiting one, and a form with no vibrations of its own takes the entropy of r²SCAN's lowest. The walk's count of parallel paths can be threefold off. The temperatures stand for a working chip, an accelerated test and the hottest step in making its wiring, at zero pressure. The current's force isn't calculated here. Lengths are in Å, volumes in Å³, charges in e and moments in μB. Bader charges are rough, and are left out where the program found their basins unstable.", "search": {"about": "The potential tried the extra atom's hops, alone and in exchange with a neighbour. The defect could have at most two further misplaced atoms or empty sites, within about 5 Å, and no deeper than 1.6 Å. That width left out its displaced neighbours. A second search, from another seed, went on from the first. It sought no saddle over 7 eV. r²SCAN screened the likely hops by single points, and refined the lowest routes by climbing-image elastic bands.", "on the potential": {"forms": 3, "elastic bands": 20}, "in r²SCAN": {"single points": 8, "relaxations": 4, "elastic bands": 6}}, "supercell": [[11.9907, 0.0, 0.0], [0.0, 11.9907, 0.0], [0.0, 0.0, 24.0]], "top layers of the clean face, in r²SCAN": {"Al": {"mean Bader charge": 1.88}, "Os": {"mean Bader charge": -2.99}}, "forms, with energies over each method's lowest": [{"form": 1, "energy, eV": {"r²SCAN": 0.0, "PBEsol": 0.0, "RPBE": 0.0}, "in r²SCAN": {"parts": [{"part": "Os adatom", "height over the top": 1.6, "straight beneath": "Os, 3.1 down", "neighbours": {"Al": "4 at 2.46", "Os": "1 at 3.07"}, "Bader charge": -2.49}], "structure": {"elements, in order": "Al32Os16Al32Os33", "positions": [[0.0, 0.0, 6.5], [0.0, 0.0, 9.4977], [0.0, 2.9977, 6.5], [0.0, 2.9977, 9.4977], [0.0, 5.9953, 6.5], [0.0, 5.9953, 9.4977], [0.0, 8.993, 6.5], [0.0, 8.993, 9.4977], [2.9977, 0.0, 6.5], [2.9977, 0.0, 9.4977], [2.9977, 2.9977, 6.5], [2.9977, 2.9977, 9.4977], [2.9977, 5.9953, 6.5], [2.9977, 5.9953, 9.4977], [2.9977, 8.993, 6.5], [2.9977, 8.993, 9.4977], [5.9953, 0.0, 6.5], [5.9953, 0.0, 9.4977], [5.9953, 2.9977, 6.5], [5.9953, 2.9977, 9.4977], [5.9953, 5.9953, 6.5], [5.9953, 5.9953, 9.4977], [5.9953, 8.993, 6.5], [5.9953, 8.993, 9.4977], [8.993, 0.0, 6.5], [8.993, 0.0, 9.4977], [8.993, 2.9977, 6.5], [8.993, 2.9977, 9.4977], [8.993, 5.9953, 6.5], [8.993, 5.9953, 9.4977], [8.993, 8.993, 6.5], [8.993, 8.993, 9.4977], [1.4988, 1.4988, 7.9988], [1.4988, 4.4965, 7.9988], [1.4988, 7.4942, 7.9988], [1.4988, 10.4918, 7.9988], [4.4965, 1.4988, 7.9988], [4.4965, 4.4965, 7.9988], [4.4965, 7.4942, 7.9988], [4.4965, 10.4918, 7.9988], [7.4942, 1.4988, 7.9988], [7.4942, 4.4965, 7.9988], [7.4942, 7.4942, 7.9988], [7.4942, 10.4918, 7.9988], [10.4918, 1.4988, 7.9988], [10.4918, 4.4965, 7.9988], [10.4918, 7.4942, 7.9988], [10.4918, 10.4918, 7.9988], [-0.025, -0.0249, 12.4639], [0.0984, 0.0982, 15.4355], [-0.025, 3.0226, 12.4639], [0.0975, 2.8996, 15.4353], [-0.0124, 5.9921, 12.4865], [0.023, 5.9804, 15.3006], [-0.0125, 8.9963, 12.4864], [0.0228, 9.0079, 15.3009], [3.0228, -0.0251, 12.464], [2.8992, 0.0978, 15.4356], [3.0227, 3.0229, 12.4639], [2.9002, 2.9, 15.4354], [3.01, 5.9919, 12.4866], [2.9745, 5.9803, 15.3006], [3.0102, 8.9964, 12.4866], [2.9747, 9.0081, 15.3009], [5.9921, -0.0125, 12.4865], [5.9805, 0.023, 15.3007], [5.9919, 3.01, 12.4866], [5.9803, 2.9747, 15.3005], [5.986, 5.9861, 12.5105], [5.9801, 5.98, 15.3064], [5.9859, 9.0024, 12.5106], [5.9798, 9.0085, 15.3066], [8.9963, -0.0125, 12.4864], [9.008, 0.0229, 15.3009], [8.9964, 3.0101, 12.4866], [9.0081, 2.9747, 15.3008], [9.0024, 5.986, 12.5105], [9.0085, 5.9798, 15.3067], [9.0024, 9.0024, 12.5106], [9.0087, 9.0087, 15.3069], [1.4989, 1.4988, 10.9886], [1.499, 1.4991, 13.8266], [1.4988, 4.5021, 10.9872], [1.4987, 4.4697, 13.9976], [1.4989, 7.4941, 11.0055], [1.4988, 7.4943, 14.0232], [1.4988, 10.4863, 10.9873], [1.4987, 10.5185, 13.9977], [4.5021, 1.4989, 10.9873], [4.4697, 1.4986, 13.9977], [4.5036, 4.5036, 10.9898], [4.4637, 4.4637, 14.0808], [4.5034, 7.4942, 11.0044], [4.4869, 7.4942, 14.0493], [4.5036, 10.4847, 10.9898], [4.4636, 10.5248, 14.0809], [7.4941, 1.4989, 11.0055], [7.4943, 1.4988, 14.0231], [7.4941, 4.5033, 11.0044], [7.4943, 4.487, 14.0492], [7.4942, 7.4942, 11.0154], [7.4943, 7.4943, 14.0585], [7.4942, 10.4849, 11.0044], [7.4943, 10.5013, 14.0494], [10.4863, 1.4989, 10.9872], [10.5185, 1.4987, 13.9977], [10.4847, 4.5036, 10.9898], [10.5247, 4.4637, 14.0806], [10.485, 7.4942, 11.0043], [10.5013, 7.4942, 14.0493], [10.4847, 10.4847, 10.9898], [10.5248, 10.5248, 14.0806], [1.4991, 1.4996, 16.8942]]}}}, {"form": 2, "energy, eV": {"r²SCAN": 0.17, "PBEsol": 0.05, "RPBE": 0.29}, "in r²SCAN": {"parts": [{"part": "Os on Al's site", "site's depth under the top": 0.0, "moment": 0.98}, {"part": "Al adatom", "height over the top": 1.83, "straight beneath": "Os, 3.2 down", "neighbours": {"Os": "1 at 2.48, 1 at 3.23", "Al": "2 at 2.66, 1 at 2.72"}}], "the parts' distances from each other, from an antisite's lattice site": [2.76], "its vibrations' entropy over form 1's, in k": 2.5, "its share of these defects at 300 °C": 0.6}}], "hops, with energies likewise": [{"hop": 1, "from form": 2, "to form": 2, "moves": ["Al goes 2.91 Å"], "saddle, eV": {"r²SCAN": 0.56, "PBEsol": 0.36, "RPBE": 0.56}, "note": "To within 0.15 Å, its saddle is also that of hop 2, and they share its rate in the diffusion."}, {"hop": 2, "from form": 2, "to form": 2, "moves": ["Al goes 4.12 Å"], "saddle, eV": {"r²SCAN": 0.56, "PBEsol": 0.36, "RPBE": 0.56}, "note": "To within 0.15 Å, its saddle is also that of hop 1, and they share its rate in the diffusion."}, {"hop": 3, "from form": 1, "to form": 2, "moves": ["Al goes 2.78 Å, from Al's site to off the sites", "Os goes 2.65 Å, from off the sites to Al's site"], "saddle, eV": {"r²SCAN": 1.84, "PBEsol": 1.63, "RPBE": 1.73}, "r²SCAN Vineyard prefactor from form 1, THz": 180.0}], "directions": {"in any direction": {"the hops in one period of r²SCAN's route, each in some orientation and sense": [3, 1, 3], "limiting hop": {"r²SCAN": 3, "PBEsol": 3, "RPBE": 3}, "migration barrier, eV": {"r²SCAN": 1.84, "PBEsol": 1.63, "RPBE": 1.73, "spread": "0.22 eV, or 12% of their mean size"}, "activation energy, with its formation, eV": {"r²SCAN": 4.04, "PBEsol": 3.79, "RPBE": 3.41, "spread": "0.64 eV, or 17% of their mean size"}, "rates": {"r²SCAN unstable mode, i THz": 2.5, "r²SCAN Vineyard prefactor from form 1, in the fixed cell, THz": 180.0, "log10 of the passages over one such saddle each way, per second, over the number of defects in the lowest form": {"100 °C": {"r²SCAN": -10.6, "PBEsol": -7.7, "RPBE": -9.1, "spread": 2.9}, "300 °C": {"r²SCAN": -2.0, "PBEsol": -0.1, "RPBE": -0.9, "spread": 1.9}, "400 °C": {"r²SCAN": 0.5, "PBEsol": 2.1, "RPBE": 1.3, "spread": 1.6}}}, "log10 of the defect's own diffusion coefficient at 300 °C, in cm²/s": {"r²SCAN": -17.4, "PBEsol": -16.4, "RPBE": -16.1}, "log10 of δD, in cm³/s": {"100 °C": {"r²SCAN": -62.2, "PBEsol": -58.8, "RPBE": -53.6, "spread": 8.6}, "300 °C": {"r²SCAN": -43.1, "PBEsol": -40.9, "RPBE": -37.5, "spread": 5.6}, "400 °C": {"r²SCAN": -37.8, "PBEsol": -36.0, "RPBE": -33.1, "spread": 4.7}}, "limiting saddle, in r²SCAN": {"moving atoms": [{"element": "Al", "off the straight line": 0.35, "neighbours": {"Os": "1 at 2.40, 1 at 2.70, 1 at 3.16", "Al": "1 at 2.50, 1 at 2.88"}}, {"element": "Os", "off the straight line": 0.49, "neighbours": {"Os": "1 at 2.37, 1 at 2.55", "Al": "2 at 2.40, 1 at 2.61"}}], "structure": {"elements, in order": "Al32Os16Al32Os33", "positions": [[0.0, 0.0, 6.5], [0.0, 0.0, 9.4977], [0.0, 2.9977, 6.5], [0.0, 2.9977, 9.4977], [0.0, 5.9953, 6.5], [0.0, 5.9953, 9.4977], [0.0, 8.993, 6.5], [0.0, 8.993, 9.4977], [2.9977, 0.0, 6.5], [2.9977, 0.0, 9.4977], [2.9977, 2.9977, 6.5], [2.9977, 2.9977, 9.4977], [2.9977, 5.9953, 6.5], [2.9977, 5.9953, 9.4977], [2.9977, 8.993, 6.5], [2.9977, 8.993, 9.4977], [5.9953, 0.0, 6.5], [5.9953, 0.0, 9.4977], [5.9953, 2.9977, 6.5], [5.9953, 2.9977, 9.4977], [5.9953, 5.9953, 6.5], [5.9953, 5.9953, 9.4977], [5.9953, 8.993, 6.5], [5.9953, 8.993, 9.4977], [8.993, 0.0, 6.5], [8.993, 0.0, 9.4977], [8.993, 2.9977, 6.5], [8.993, 2.9977, 9.4977], [8.993, 5.9953, 6.5], [8.993, 5.9953, 9.4977], [8.993, 8.993, 6.5], [8.993, 8.993, 9.4977], [1.4988, 1.4988, 7.9988], [1.4988, 4.4965, 7.9988], [1.4988, 7.4942, 7.9988], [1.4988, 10.4918, 7.9988], [4.4965, 1.4988, 7.9988], [4.4965, 4.4965, 7.9988], [4.4965, 7.4942, 7.9988], [4.4965, 10.4918, 7.9988], [7.4942, 1.4988, 7.9988], [7.4942, 4.4965, 7.9988], [7.4942, 7.4942, 7.9988], [7.4942, 10.4918, 7.9988], [10.4918, 1.4988, 7.9988], [10.4918, 4.4965, 7.9988], [10.4918, 7.4942, 7.9988], [10.4918, 10.4918, 7.9988], [-0.0729, -0.0694, 12.4587], [-0.5588, -1.028, 16.5454], [-0.0565, 3.0535, 12.4685], [0.0266, 3.3059, 15.6076], [-0.0108, 5.9839, 12.4624], [0.0085, 6.0174, 15.2657], [-0.0032, 9.0062, 12.4868], [0.0158, 8.8334, 15.3665], [3.0569, -0.0956, 12.4725], [2.9588, 0.0409, 15.4455], [3.0782, 3.0853, 12.4341], [2.8642, 2.8901, 15.3989], [3.0247, 5.9843, 12.4737], [2.9793, 5.9943, 15.2941], [2.987, 9.0332, 12.5057], [2.9407, 9.0127, 15.2944], [5.991, -0.0073, 12.4997], [5.9823, 0.0116, 15.3055], [5.9942, 3.001, 12.4962], [5.9851, 2.9747, 15.304], [5.9809, 5.988, 12.5122], [5.9774, 5.9868, 15.3079], [5.9885, 9.0029, 12.5101], [5.9896, 9.0034, 15.3176], [9.0245, 0.0039, 12.5212], [9.0163, -0.0187, 15.35], [9.0053, 2.9813, 12.5029], [8.9953, 2.9959, 15.3147], [8.9743, 5.9872, 12.4808], [8.9894, 5.9939, 15.2971], [8.9909, 9.0085, 12.4995], [9.0099, 8.994, 15.3074], [1.4991, 1.496, 11.054], [1.5308, 1.48, 13.7379], [1.4954, 4.4987, 10.9798], [1.5097, 4.4732, 14.0007], [1.5033, 7.5019, 11.0022], [1.5088, 7.4866, 13.9797], [1.4923, 10.4941, 10.9931], [1.4106, 10.5582, 14.1082], [4.5051, 1.4926, 10.9962], [4.4399, 1.5022, 14.0231], [4.5201, 4.5122, 10.9756], [4.4707, 4.4672, 14.1001], [4.4993, 7.5029, 11.0083], [4.4805, 7.506, 14.0525], [4.5099, 10.4781, 10.9882], [4.4718, 10.5074, 14.0981], [7.5037, 1.4937, 11.022], [7.5206, 1.4886, 14.0668], [7.492, 4.4939, 11.004], [7.4902, 4.4891, 14.0465], [7.4869, 7.498, 11.0093], [7.4859, 7.4955, 14.057], [7.4971, 10.4956, 11.0079], [7.4968, 10.4985, 14.0522], [10.4971, 1.4973, 11.01], [10.6568, 1.4888, 14.2029], [10.4755, 4.4977, 10.989], [10.4846, 4.4788, 14.0485], [10.484, 7.4981, 10.9969], [10.4764, 7.4801, 14.0009], [10.4749, 10.4828, 10.9806], [10.5134, 10.481, 14.0552], [0.5507, 0.9815, 15.8383]]}}}}, "for reference, copper's adatom on (111), calculated alike": {"migration barrier, eV": {"r²SCAN": 0.05, "PBEsol": 0.05, "RPBE": 0.05}, "activation energy, with its formation, eV": {"r²SCAN": 0.94, "PBEsol": 0.99, "RPBE": 0.75}}, "doubts": ["Some of these results are doubtful; see the notes after them."], "notes_on_the_results": {"doubts": ["The search found other magnetic states, lower by up to 0.09 eV in r²SCAN. Their energies are used, but their structures weren't relaxed again. r²SCAN tends to overstate metals' magnetism.", "Among the single defects, which set the chemical potentials: The search found other magnetic states, lower by up to 0.22 eV in r²SCAN and 0.08 eV in RPBE. Their energies are used, but their structures weren't relaxed again. r²SCAN tends to overstate metals' magnetism."]}, "run_times": ["r²SCAN relaxation of the crystal, and its stresses in each functional, in the DFT code (2 atoms): 35 s on 16 vCPUs (AMD EPYC).", "r²SCAN relaxation of the clean face in the DFT code (7 atoms): 7 s on 16 vCPUs (AMD EPYC).", "r²SCAN relaxation, 5 runs (112 to 113 atoms): 8 to 21 s each on one H100.", "r²SCAN single point, with a search for lower electronic states, in the DFT code (112 atoms): 2,249 s on 16 vCPUs (Intel Xeon Platinum 8259CL).", "PBEsol single point, with a search for lower electronic states, in the DFT code, 6 runs (112 to 113 atoms): 15 to 31 s each on one H100.", "RPBE single point, with a search for lower electronic states, in the DFT code, 6 runs (112 to 113 atoms): 16 to 23 s each on one H100.", "r²SCAN vibrations in the DFT code (112 atoms): 26 s on one H100.", "search for forms and paths on a learned potential, 2 runs (113 atoms): 370 to 382 s each on 16 vCPUs (AMD EPYC).", "r²SCAN single points on proposed structures in the DFT code, 2 runs (113 atoms): 16 to 31 s each on one H100.", "r²SCAN climbing-image elastic band in the DFT code, 6 runs (113 atoms): 57 to 154 s each on one H100.", "r²SCAN single point, with a search for lower electronic states, in the DFT code, 5 runs (113 atoms): 42 to 92 s each on one H100.", "r²SCAN vibrations, for some of the atoms, in the DFT code, 7 runs (113 atoms): 116 to 240 s each on one H100."]}